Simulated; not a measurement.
{"formula": "RbGdTe4", "space_group": "P4/nbm", "property": "surface energy and band edges", "of": {"face": "(0 0 1)", "termination": "half a plane of Rb, with 2 Te at 2.65 Å beneath it as cut"}, "method": {"name": "r²SCAN+rVV10 on a slab, with HSE06 for the band edges that are marked so", "program": "dft", "known_error": "Magnets with a gap are untested, and on ten faces of other crystals ionisation energies were on average 0.8 eV too low in r²SCAN and 0.4 eV off in HSE06, and up to 1.7 and 1.1 too low."}, "notes": ["The slab was started in the crystal's magnetic order, and no other was tried at the face.", "The moments are sizes, for each element's outermost atoms, however deep those lie. Each is within a sphere whose radius is about 0.4 of its atom's shortest bond, so a change in that bond at the face changes the value by that alone.", "The cut leaves half of one plane on each side, and a face that ends in a whole plane can have very different values.", "The cut breaks 16.9 Rb–Te (3.74 Å) bonds per nm², for the two new faces together.", "The slab's atoms weren't shaken in DFT, so any distortion that orders the orbitals at the face may have been missed. In our tests with a U on six faces whose ions have a choice of orbitals, shaking lowered two surface energies, by 12 and 23%.", "The slab is bare and stoichiometric. A learned potential (PET-OMat, with Tb for Gd) chose its cut and starting positions, from which r²SCAN+rVV10 relaxed it, with its middle held. A reconstruction may have been missed.", "The values leave out spin–orbit coupling.", "The remaining notes are on the crystal's structure and ground state.", "r²SCAN+rVV10 can choose the wrong magnetic order, or give one to a crystal that really has none."], "caution": "Some of these results are doubtful; see the notes after them.", "values": {"surface_energy_J_per_m2": 0.37, "ionisation_energy_eV": 1.47, "electron_affinity_eV": 0.99, "ionisation_energy_hse06_eV": 1.56, "electron_affinity_hse06_eV": 0.8, "gap_at_face_eV": 0.48, "tensile_surface_stress_averaged_over_directions_N_per_m": -0.1, "outer_atoms_move_out_from_slab_middle_A": {"Rb": -0.28}, "moment_within_spheres_of_topmost_atoms_μB": {"Gd": 7.06}, "their_moment_within_spheres_in_the_crystal_μB": {"Gd": 7.07}}, "structure": {"origin_choice": 2, "cell": {"a": 6.871, "c": 8.988}, "sites": [["Rb", "2a", 0.25, 0.25, 0], ["Gd", "2b", 0.25, 0.25, 0.5], ["Te", "8m", 0.1061, 0.8939, 0.2949]], "relaxed_in": "r²SCAN+rVV10", "starting_structure": "a measured one from the Crystallography Open Database", "slab": {"atoms": 72, "thickness_A": 27.0, "surface_cell": {"a": 9.71, "b": 9.72, "gamma": 90.0}}}, "ground_state": {"method": "r²SCAN+rVV10", "program": "dft", "energy_above_hull_meV_per_atom": 0, "magnetic_order": "antiferromagnetic"}, "notes_on_the_results": {"notes": ["The ionisation energy lies outside the usual range, so it may be wrong.", "The remaining notes are on the crystal's structure and ground state.", "In r²SCAN+rVV10, a gap as narrow as this crystal's is often half the real one, or less."]}, "run_times": {"this_property": ["The learned potential PET-OMat, first guess at the structure, which DFT may not use (24 atoms): 7 s on 4 vCPUs (Intel Xeon).", "The learned potential PET-OMat, screening and relaxations of candidate slabs, 4 runs: from 81 s (at most 96 atoms, 1 face) to 11 min (at most 96 atoms, 12 faces) on 16 vCPUs, summing to 17 min.", "r²SCAN+rVV10 relaxation in a fixed cell, 8 runs (spin-polarised, cell with vacuum): from 69 s (48 atoms, 4 k-points, 4 steps) to 5.1 min (72 atoms, 4 k-points, 10 steps) on 16 vCPUs (AMD EPYC), summing to 22 min.", "r²SCAN+rVV10 single point, 15 runs (spin-polarised): from 29 s (24 atoms, 45 k-points) to 3.0 min (72 atoms, 9 k-points, cell with vacuum) on 16 vCPUs, summing to 20 min.", "r²SCAN+rVV10 single point with band energies, 6 runs (spin-polarised): from 16 s (24 atoms, 16 k-points, bands at 1 k-point) to 5.9 min (72 atoms, 9 k-points, bands at 14 k-points, cell with vacuum) on 16 vCPUs (AMD EPYC), summing to 20 min.", "HSE06 single point with band energies, 2 runs (24 atoms, 16 k-points, bands at 2 k-points, spin-polarised): 88 s to 2.1 min each on 32 vCPUs (AMD EPYC).", "PBEsol+U single point, 2 runs (24 atoms, 9 k-points, spin-polarised): 23 to 24 s each on 4 vCPUs (AMD EPYC).", "PBEsol+U search for the lowest filling of the orbitals (24 atoms, 9 k-points, spin-polarised, light settings): 1.8 min on 4 vCPUs (AMD EPYC).", "HSE06 single point, 4 runs (48 atoms, 4 k-points, spin-polarised, cell with vacuum): 8.7 to 13 min each on 16 vCPUs (AMD EPYC), summing to 46 min.", "Together these used 35 vCPU-hours.", "These runs were for 4 cuts of its faces together."]}}